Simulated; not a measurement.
{"material": "amorphous In₆Se₉₄", "family": "selector and phase-change alloys", "design": {"base": "Se", "second": "In", "second_percent": 6, "third": null, "third_percent": 0, "fourth": null, "fourth_percent": 0}, "nominal_atomic_percent": {"In": 6.0, "Se": 94.0}, "method": "One cell of this glass, which learned potentials quenched from the melt and DFT then relaxed. One cell's values scatter about the glass's. The melts were cooled under a load, which was chosen to bring six trial glasses near their measured densities. So fast a quench leaves more disorder than a real glass has, and the composition may really crystallise or unmix. VASP then calculated the cells in r²SCAN+rVV10 at one k-point, without spin. A learned potential proposes how the ions follow a strain or a field, and directions in which it slides are pinned. That can leave one cell's modulus a fifth too high. The moduli are Voigt's averages, an upper bound. Neighbours are counted within 0.4 Å of the sum of their covalent radii but not across four-membered rings, and their means are over the atoms. The mean bond length averages each kind of bond's median. The formation energy is from the elements' crystals and molecules, with no correction. The electrons' responses are plain r²SCAN's. The spectrum is of independent electrons on a finer mesh, with the empty bands raised by HSE06's shift. Tauc's line is fitted where α is 100,000 to 400,000 per cm. The index is at 1550 nm, from that spectrum alone. The index leaves out the defects' absorption, below the Tauc gap or under 0.25 eV in r²SCAN. A nearly gapless cell's index can be a fifth from the others'.", "check_against_measurements": {"summary": "Against measurements on chalcogenide films and glasses, this method's mean error, and its root-mean-square error in a change, were: density 3% low and 4% (32 cases, and 1 with no value); Young's modulus 14% low and 20% (32 cases); index 7% high and 11% (18 cases); dielectric constant κ 4% high and 24% (8 cases, and 2 with no value); Tauc gap 22% low and 29% (27 cases). Over amorphous materials of all sorts, they were 1% high and 2% for 50 bond lengths, and 1% high and 13% for 53 coordination numbers. Between like materials the Tauc gap did no better than predicting no change. There were too few cases to judge dielectric constant κ. No formation energy or thermal conductivity was compared.", "properties": {"density": {"bar": "met", "least_change_taken_as_resolved": "10%"}, "Young's modulus": {"bar": "missed, with an error in a change of 20%, against a bar of 13% and 44% for predicting no change", "least_change_taken_as_resolved": "22%"}, "refractive index": {"bar": "missed, with an error in a change of 11%, against a bar of 3.5% and 22% for predicting no change", "least_change_taken_as_resolved": "13%"}, "mean bond length": {"bar": "missed, with an error in a change of 2.7% among films, against a bar of 2% and 22% for predicting no change", "least_change_taken_as_resolved": "4%"}, "mean coordination number": {"bar": "missed, with an error in a change of 13% (15% among films), against a bar of 10% and 69% for predicting no change", "least_change_taken_as_resolved": "17%"}}, "failed": {"Tauc gap, between like materials": "an error in a change of 29%, against a bar of 9% and 24% for predicting no change"}}, "atoms_in_the_cell": {"In": 6, "Se": 94}, "density_g_per_cm3": 4.439, "youngs_modulus_gpa": 14.258, "mean_coordination": 2.2, "mean_bond_length_angstrom": 2.424, "formation_energy_ev_per_atom": 0.006, "refractive_index": 2.72, "tauc_gap_ev": 1.369, "bulk_modulus_gpa": 12.546, "shear_modulus_gpa": 5.44, "hse06_gap_between_levels_at_gamma_ev": 0.289, "failures": ["It gave no response to a field. Its gap in r²SCAN is under 0.25 eV, which is too narrow for a finite field."], "structure_from_the_learned_potential": {"cubic_cell_side_angstrom": 14.469, "positions_angstrom": {"In": [[9.056, 11.087, 13.312], [3.111, 1.035, 10.851], [11.362, 10.745, 2.006], [8.01, 11.843, 2.709], [1.303, 0.603, 14.313], [2.209, 4.614, 12.669]], "Se": [[13.863, 6.026, 1.872], [12.243, 5.518, 6.558], [10.236, 3.206, 3.838], [5.331, 12.084, 9.053], [2.838, 7.563, 5.364], [10.03, 12.194, 9.884], [1.53, 9.539, 10.629], [8.147, 8.995, 1.893], [7.112, 0.225, 0.199], [10.109, 5.371, 11.28], [1.081, 1.965, 2.069], [10.652, 2.498, 12.954], [14.092, 9.956, 0.156], [5.106, 6.178, 2.969], [6.478, 0.72, 9.609], [4.994, 7.814, 13.299], [11.005, 10.891, 11.628], [10.112, 8.675, 3.142], [9.847, 12.527, 0.845], [1.629, 5.657, 8.387], [5.929, 1.625, 4.977], [4.523, 10.105, 8.104], [12.443, 2.509, 3.472], [13.671, 13.603, 13.739], [6.145, 3.433, 6.54], [11.364, 1.108, 11.191], [1.912, 11.505, 9.311], [4.502, 1.617, 8.738], [13.739, 12.161, 5.097], [3.285, 2.667, 2.468], [0.982, 10.46, 5.407], [10.888, 14.103, 4.322], [4.283, 10.063, 2.306], [13.782, 5.765, 10.543], [9.885, 5.221, 0.769], [9.761, 9.714, 7.428], [5.063, 2.544, 12.456], [6.301, 8.561, 8.29], [4.361, 4.487, 11.25], [3.119, 13.138, 11.901], [1.155, 2.262, 12.135], [10.164, 11.845, 4.377], [9.48, 7.369, 10.112], [11.873, 9.249, 14.231], [13.912, 11.177, 2.237], [8.428, 1.775, 1.342], [14.282, 12.634, 9.657], [13.013, 3.196, 6.394], [0.744, 3.298, 5.68], [3.124, 5.583, 4.138], [10.264, 5.445, 3.049], [7.093, 2.263, 11.343], [6.558, 10.531, 4.546], [7.652, 4.796, 5.383], [13.652, 9.603, 10.69], [6.958, 3.498, 1.915], [3.471, 12.137, 3.063], [0.721, 6.672, 12.173], [7.07, 12.175, 12.122], [2.975, 11.603, 5.298], [12.585, 2.921, 14.187], [13.478, 7.568, 3.592], [6.523, 6.751, 4.718], [2.98, 9.942, 0.342], [12.041, 2.441, 9.405], [6.776, 7.564, 11.852], [0.425, 14.21, 5.142], [6.188, 12.645, 5.5], [7.55, 5.214, 0.412], [9.755, 7.625, 6.395], [0.642, 0.29, 9.027], [9.409, 0.757, 7.583], [7.153, 12.506, 7.614], [0.257, 11.705, 12.991], [8.658, 6.401, 8.149], [12.076, 6.046, 12.221], [5.668, 6.912, 9.852], [11.347, 14.356, 6.597], [10.068, 2.934, 8.214], [14.048, 6.709, 5.698], [8.768, 8.622, 14.121], [3.598, 13.934, 14.079], [8.703, 13.619, 11.194], [1.787, 14.147, 7.032], [12.395, 1.298, 1.431], [1.949, 3.426, 7.697], [13.032, 8.443, 8.717], [4.511, 10.15, 13.075], [2.913, 5.226, 0.638], [12.077, 10.163, 7.423], [6.159, 13.557, 2.002], [3.448, 6.865, 7.517], [1.4, 6.956, 0.974], [3.715, 1.311, 4.449]]}}, "structure_relaxed_by_dft": {"cubic_cell_side_angstrom": 14.478, "positions_angstrom": {"In": [[9.058, 11.2, 13.289], [3.079, 0.939, 10.79], [11.299, 10.698, 1.96], [8.044, 11.961, 2.716], [1.572, 0.612, 14.477], [2.092, 4.427, 12.698]], "Se": [[14.134, 6.028, 1.691], [12.225, 5.592, 6.408], [10.337, 3.298, 3.832], [5.316, 11.876, 9.152], [2.726, 7.524, 5.237], [10.087, 12.545, 9.937], [1.474, 9.55, 10.907], [7.992, 9.158, 1.786], [7.195, 0.37, 0.233], [9.978, 5.425, 11.313], [1.278, 1.965, 2.214], [10.638, 2.46, 13.019], [14.018, 9.747, 0.024], [5.128, 6.126, 2.969], [6.483, 0.659, 9.544], [4.842, 7.775, 13.273], [11.032, 11.115, 11.537], [9.885, 8.726, 3.105], [9.924, 12.617, 0.806], [1.561, 5.869, 8.437], [6.126, 1.712, 5.17], [4.478, 9.95, 8.157], [12.54, 2.6, 3.482], [13.853, 13.518, 14.355], [6.249, 3.57, 6.678], [11.506, 1.205, 11.237], [1.716, 11.319, 9.332], [4.434, 1.277, 8.568], [13.725, 12.257, 5.05], [3.524, 2.552, 2.608], [0.891, 10.501, 5.415], [11.088, 14.123, 4.327], [4.257, 10.225, 2.155], [13.781, 5.457, 10.683], [9.89, 5.366, 0.806], [10.003, 9.781, 7.531], [4.987, 2.634, 12.199], [6.331, 8.424, 8.247], [3.936, 4.337, 10.861], [3.136, 13.035, 11.898], [1.091, 2.013, 12.233], [10.273, 11.88, 4.339], [9.468, 7.43, 10.116], [11.721, 9.135, 14.202], [13.948, 10.918, 2.041], [8.549, 1.893, 1.395], [14.164, 12.575, 9.576], [13.001, 3.251, 6.411], [0.778, 3.332, 5.899], [3.118, 5.499, 4.11], [10.351, 5.552, 3.097], [6.978, 2.513, 10.957], [6.6, 10.57, 4.539], [7.688, 4.957, 5.438], [13.631, 9.219, 10.786], [7.057, 3.569, 2.058], [3.429, 12.234, 3.072], [0.557, 6.475, 12.454], [7.112, 12.419, 12.103], [2.95, 11.537, 5.267], [12.531, 3.155, 14.207], [13.697, 7.511, 3.429], [6.473, 6.85, 4.717], [2.882, 10.106, 0.212], [11.929, 2.596, 9.398], [6.61, 7.407, 11.835], [0.488, 14.233, 5.174], [6.148, 12.624, 5.592], [7.547, 5.341, 0.559], [9.593, 7.848, 6.328], [0.538, 0.23, 9.052], [9.361, 0.715, 7.548], [7.127, 12.413, 7.716], [14.173, 11.892, 12.841], [8.727, 6.42, 8.134], [12.02, 5.945, 12.237], [5.6, 6.781, 9.764], [11.355, 14.368, 6.647], [9.886, 2.928, 8.27], [14.122, 6.663, 5.602], [8.721, 8.709, 14.047], [3.76, 13.769, 14.047], [8.778, 13.925, 11.357], [1.79, 14.112, 7.104], [12.514, 1.46, 1.384], [1.889, 3.584, 7.962], [13.183, 8.187, 8.738], [4.419, 10.125, 12.951], [3.162, 4.968, 0.535], [12.358, 9.965, 7.414], [6.219, 13.738, 2.048], [3.386, 6.952, 7.41], [1.75, 6.823, 0.848], [3.923, 1.265, 4.634]]}}, "run_times": ["melt and quench on a learned NEP in LAMMPS, and an anneal on PET-MAD-S 1.6, 6 runs (100 atoms): 902 to 1,601 s each on 4 vCPUs (AMD EPYC).", "r²SCAN+rVV10 relaxation in VASP, 6 runs (100 atoms): 1,055 to 3,734 s each on 16 vCPUs (AMD EPYC, Intel Xeon).", "a step, with no result, 4 runs: 91 to 135 s each on 16 vCPUs (AMD EPYC, Intel Xeon).", "r²SCAN+rVV10 elastic constants in VASP, 6 runs (100 atoms): 705 to 1,357 s each on 16 vCPUs (AMD EPYC, Intel Xeon).", "HSE06 levels in VASP, 4 runs (100 atoms): 180 to 269 s each on 16 vCPUs (AMD EPYC, Intel Xeon).", "r²SCAN optical spectrum in VASP, 4 runs (100 atoms): 399 to 576 s each on 16 vCPUs (AMD EPYC, Intel Xeon)."]}